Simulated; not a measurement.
{"formula": "Zr9S2", "space_group": "I4_1/amd", "property": "surface energy and work function", "of": {"face": "(1 0 1)", "terminations": ["ZrS (out of ZrS2), with 2 Zr at 0.25 Å beneath it as cut", "S (out of ZrS2), with Zr at 0.40 Å, Zr at 0.61 Å, 3 Zr at 0.84 Å, Zr at 1.21 Å, 2 Zr at 1.91 Å, Zr2S2 at 2.20 Å, Zr at 2.49 Å, 6 Zr at 3.47 Å, Zr at 4.46 Å, Zr2S2 at 4.74 Å, 2 Zr at 5.03 Å, Zr at 5.73 Å, 3 Zr at 6.11 Å, Zr at 6.33 Å, Zr at 6.55 Å, ZrS2 at 6.96 Å and 2 Zr at 7.23 Å beneath it as cut"]}, "method": {"name": "r²SCAN on a slab", "program": "dft", "known_error": "In our r²SCAN tests, work functions were 0.2 eV too low on average and up to 0.7 (37 faces of 16 crystals), and five elements' mean surface energies within 21% of measurement; compounds' are untested."}, "notes": ["The surface stress is rough: in our test on one face of a metal, it went from 0.8 to 1.9 N/m with the mesh and the thickness.", "The cut shares one plane's atoms unevenly between the two sides, and a face that ends in a whole plane can have very different values.", "The cut breaks 38.7 Zr–Zr (2.87 to 3.77 Å) and 11.3 Zr–S (2.58 to 2.77 Å) bonds per nm², for the two new faces together.", "The slab's two sides differ, so its energy and stress are their means, and any pair of numbers is in the order of the terminations.", "The slab is bare and stoichiometric. A learned potential (PET-OMat) chose its cut and starting positions, from which r²SCAN relaxed it, with its middle held. A reconstruction may have been missed, and no other thickness was tried."], "values": {"mean_surface_energy_J_per_m2": 1.68, "work_function_eV": [3.35, 3.42], "mean_tensile_surface_stress_averaged_over_directions_N_per_m": 1.9, "outer_atoms_move_out_from_slab_middle_A": [{"S": -0.07, "Zr": -0.22}, {"S": 0.02}]}, "structure": {"origin_choice": 2, "cell": {"a": 9.814, "c": 19.215}, "sites": [["Zr", "8e", 0, 0.25, 0.0089], ["Zr", "16f", 0.1785, 0, 0], ["Zr", "16h", 0, 0.03, 0.8572], ["Zr", "16h", 0, 0.0782, 0.5702], ["Zr", "16h", 0, 0.1039, 0.3009], ["S", "16g", 0.2721, 0.5221, 0.875]], "relaxed_in": "r²SCAN", "starting_structure": "a measured one from the Crystallography Open Database", "slab": {"atoms": 88, "thickness_A": 17.5, "surface_cell": {"a": 9.81, "b": 11.85, "gamma": 114.5}}}, "ground_state": {"method": "r²SCAN", "program": "dft", "energy_above_hull_meV_per_atom": 0, "magnetic_order": "none"}, "notes_on_the_results": {"notes": ["Another cut of this face gives 1.67 J/m², as the mean of its two sides."]}, "run_times": {"this_property": ["The learned potential PET-OMat, first guess at the structure, which DFT may not use (44 atoms): 11 s on 4 vCPUs (AMD EPYC).", "The learned potential PET-OMat, screening and relaxations of candidate slabs, 4 runs: from 61 s (at most 112 atoms, 1 face) to 5.8 min (at most 183 atoms, 7 faces) on 16 vCPUs (AMD EPYC), summing to 12 min.", "r²SCAN relaxation in a fixed cell, 6 runs (88 atoms, 16 k-points, cell with vacuum): from 4.9 min (6 steps) to 6.9 min (7 steps) on 16 vCPUs (AMD EPYC), summing to 34 min.", "r²SCAN single point, 10 runs: from 77 s (44 atoms, 250 k-points) to 6.6 min (88 atoms, 30 k-points, cell with vacuum) on 16 vCPUs (AMD EPYC), summing to 34 min.", "Together these used 21 vCPU-hours.", "These runs were for 6 cuts of its faces together."]}}